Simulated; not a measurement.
{"formula": "PbFeMo2O8", "space_group": "C2/m", "property": "electric field gradients and quadrupole couplings", "method": {"name": "r²SCAN+U (U = 2.5 eV on Fe and 2.7 eV on Mo)", "program": "dft", "known_error": "In our tests on 74 crystals, none a known magnet or with a U, 83 quadrupole couplings lay typically 10% from the measured ones, but small ones can be far off, and in four salts with nearly degenerate d orbitals Fe's Mössbauer splittings were mostly 1.6 to 3 times too large."}, "notes": ["The gradients are for atoms at rest. Vzz is the tensor's principal value of largest size. A coupling is the size of eQVzz/h, for the isotope's tabulated quadrupole moment Q (Stone, IAEA, INDC(NDS)-0833, 2021). A site's number counts its element's sites in the structure's order.", "Spin–orbit coupling is left out, which can move the gradients at and beside Pb. In our tests it moved some heavy elements' by next to nothing, and Bi's in Bi₂Se₃ by over half.", "We haven't compared a gradient at Pb with measurement, so the known error doesn't cover it.", "The gradients are those of the magnetic state, whose order, uneven filling of the orbitals or slight distortion can give a site a gradient or an asymmetry that the structure's symmetry forbids. Where it makes a site's atoms differ, the largest is given. An NQR line leaves out the hyperfine field of that order, which would split it.", "The remaining notes are on the crystal's structure and ground state.", "In our tests on oxides, the gap in r²SCAN with a U missed measured ones by 0.5 eV on average, and was about as often too wide as too narrow.", "With spin–orbit coupling a gap in r²SCAN+U is usually too narrow, so it needn't be nearer the real one than the gap without.", "r²SCAN+U can choose the wrong magnetic order, or give one to a crystal that really has none.", "With a U, an order of the d orbitals can distort a crystal far more than it really does."], "caution": "The crystal's structure or ground state is in some doubt; see the notes after the results.", "values": {"sites": {"Pb": {"Vzz_1e21_V_per_m2": -24.9, "asymmetry": 0.04}, "Fe": {"Vzz_1e21_V_per_m2": 20.1, "asymmetry": 0.28}, "Mo": {"Vzz_1e21_V_per_m2": 5.94, "asymmetry": 0.01, "isotope": "95Mo", "quadrupole_coupling_size_MHz": 3.16, "highest_NQR_line_MHz": 0.948}, "O1": {"Vzz_1e21_V_per_m2": 2.79, "asymmetry": 0.7, "Vzz_axis": "towards a neighbouring Mo", "isotope": "17O", "quadrupole_coupling_size_MHz": 1.73, "highest_NQR_line_MHz": 0.481}, "O2": {"Vzz_1e21_V_per_m2": 0.5, "asymmetry": 0.45, "Vzz_axis": "towards a neighbouring Mo", "isotope": "17O", "quadrupole_coupling_size_MHz": 0.309, "highest_NQR_line_MHz": 0.089}, "O3": {"Vzz_1e21_V_per_m2": 3.04, "asymmetry": 0.69, "Vzz_axis": "towards a neighbouring Mo", "isotope": "17O", "quadrupole_coupling_size_MHz": 1.88, "highest_NQR_line_MHz": 0.524}}}, "structure": {"cell": {"a": 10.018, "b": 5.81, "c": 6.661, "beta": 90.72}, "sites": [["Pb", "2a", 0, 0, 0], ["Fe", "2c", 0, 0, 0.5], ["Mo", "4i", 0.3348, 0, 0.2255], ["O", "4i", 0.1656, 0, 0.3036], ["O", "4i", 0.3325, 0, 0.9654], ["O", "8j", 0.0796, 0.2456, 0.6959]], "relaxed_in": "r²SCAN+U (U = 2.5 eV on Fe and 2.7 eV on Mo)", "starting_structure": "a calculated one from the Alexandria database"}, "ground_state": {"method": "r²SCAN+U", "program": "dft", "energy_above_hull_meV_per_atom": 62, "magnetic_order": "ferromagnetic", "kind_of_order_is_decided_in_this_method": false}, "notes_on_the_results": {"notes": ["By Löwdin's projections, O1's p orbital along the axis of Vzz holds 1.57 electrons, and the two across it 1.67 each on average; O2's p orbital along the axis of Vzz holds 1.54 electrons, and the two across it 1.61 each on average; O3's p orbital along the axis of Vzz holds 1.58 electrons, and the two across it 1.67 each on average. These counts move charge from anions to cations, so they compare only between sites with like neighbours, and to about 0.03 electron. In our tests an imbalance of under 0.2 electron followed the gradient poorly.", "The remaining notes are on the crystal's structure and ground state.", "The crystal's relaxation began in space group P-3m1 with 12 atoms in the primitive cell, and didn't keep that symmetry.", "The magnetic order is undecided, since the lowest states are too close to rank with confidence.", "The gap depends on the order: in r²SCAN+U and on the same k-points, another state, with opposed spins and no net moment, has a gap that is 0.07 eV wider.", "The electrons with a U may settle in several states, and this is the lowest that a search found in this cell."]}, "run_times": {"this_property": ["r²SCAN+U single point with electric field gradients (12 atoms, 240 k-points, spin-polarised): 25 s on 16 vCPUs (Intel Xeon).", "r²SCAN+U single point (12 atoms, 240 k-points, spin-polarised): 21 s on 16 vCPUs (AMD EPYC).", "Together these used 12 vCPU-minutes."]}}